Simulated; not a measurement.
{"formula": "Sr3La4O9", "space_group": "R3", "property": "Raman spectrum", "method": {"name": "harmonic modes at Γ, from force constants, Born charges and Raman tensors by perturbation theory in r²SCAN, with Placzek's formula for a powder's areas at 532 nm and 300 K, off resonance", "program": "The DFT code, with our own scripts for the modes, their symmetries and their areas", "known_error": "In our tests on 40 insulators, half of 110 measured Raman lines were met within 1.4%, and nine in ten within 7%; the line of largest area was the one that is measured strongest in 8 of 10 crystals (whose spectra we took from memory), and no efficiency was set against a measured one."}, "notes": ["Strongest means of largest area. Widths aren't calculated, and a narrow line may stand taller.", "Only a few kinds of bond are examined in naming a mode's motion, so it may also stretch others.", "Polar modes are given at their transverse frequencies, with only the Raman area that is scattered within about 15 cm⁻¹ of those. Their longitudinal and oblique waves scatter at other frequencies, and are left out of the lines, the total and the shares.", "Stability away from Γ wasn't calculated.", "The remaining notes are on the crystal's structure and ground state.", "The gap in r²SCAN is typically 20 to 30% too narrow, by our tests."], "caution": "Some of these results are doubtful; see the notes after them.", "structure": {"cell": {"a": 6.197, "c": 26.864}, "sites": [["Sr", "3a", 0, 0, 0], ["Sr", "3a", 0, 0, 0.1804], ["Sr", "3a", 0, 0, 0.5676], ["La", "3a", 0, 0, 0.3085], ["La", "3a", 0, 0, 0.4365], ["La", "3a", 0, 0, 0.7412], ["La", "3a", 0, 0, 0.8727], ["O", "9b", 0.0002, 0.6186, 0.1522], ["O", "9b", 0.0206, 0.6443, 0.0376], ["O", "9b", 0.0496, 0.3376, 0.9239]], "relaxed_in": "r²SCAN", "starting_structure": "a calculated one from the Alexandria database"}, "values": {"lines_allowed_by_symmetry": 30, "strongest_line_cm-1": 327, "strongest_line_percent_of_area": 14, "strongest_line_efficiency_1e-9_per_cm_per_sr": 44, "total_efficiency_1e-9_per_cm_per_sr": 320, "lines": [{"frequency_cm-1": 40, "symmetry": "E", "area_percent_of_strongest": null, "kinetic_energy_and_motion": "O 57%, La 24%, Sr 19%"}, {"frequency_cm-1": 71, "symmetry": "A", "area_percent_of_strongest": 2, "kinetic_energy_and_motion": "Sr 60%, La 36%"}, {"frequency_cm-1": 73, "symmetry": "E", "area_percent_of_strongest": 19, "kinetic_energy_and_motion": "O 39%, Sr 35%, La 26%; stretches Sr–O"}, {"frequency_cm-1": 91, "symmetry": "A", "area_percent_of_strongest": 17, "kinetic_energy_and_motion": "Sr 78%, La 15%"}, {"frequency_cm-1": 101, "symmetry": "E", "area_percent_of_strongest": 25, "kinetic_energy_and_motion": "O 42%, La 35%, Sr 23%"}, {"frequency_cm-1": 112, "symmetry": "E", "area_percent_of_strongest": 22, "kinetic_energy_and_motion": "La 54%, O 26%, Sr 20%; stretches Sr–O"}, {"frequency_cm-1": 117, "symmetry": "A", "area_percent_of_strongest": 37, "kinetic_energy_and_motion": "La 60%, Sr 28%"}, {"frequency_cm-1": 124, "symmetry": "A", "area_percent_of_strongest": 24, "kinetic_energy_and_motion": "Sr 69%, La 26%"}, {"frequency_cm-1": 154, "symmetry": "E", "area_percent_of_strongest": 6, "kinetic_energy_and_motion": "La 50%, Sr 43%"}, {"frequency_cm-1": 167, "symmetry": "A", "area_percent_of_strongest": 5, "kinetic_energy_and_motion": "O 63%, La 35%"}, {"frequency_cm-1": 170, "symmetry": "E", "area_percent_of_strongest": 18, "kinetic_energy_and_motion": "La 53%, Sr 43%"}, {"frequency_cm-1": 177, "symmetry": "A", "area_percent_of_strongest": 5, "kinetic_energy_and_motion": "La 82%"}, {"frequency_cm-1": 185, "symmetry": "E", "area_percent_of_strongest": 37, "kinetic_energy_and_motion": "La 49%, Sr 28%, O 23%"}, {"frequency_cm-1": 190, "symmetry": "A", "area_percent_of_strongest": 5, "kinetic_energy_and_motion": "La 66%, O 18%, Sr 16%"}, {"frequency_cm-1": 190, "symmetry": "E", "area_percent_of_strongest": 11, "kinetic_energy_and_motion": "Sr 48%, O 29%, La 23%"}, {"frequency_cm-1": 225, "symmetry": "E", "area_percent_of_strongest": 29, "kinetic_energy_and_motion": "O 80%"}, {"frequency_cm-1": 227, "symmetry": "A", "area_percent_of_strongest": 3, "kinetic_energy_and_motion": "O 95%; stretches Sr–O"}, {"frequency_cm-1": 256, "symmetry": "A", "area_percent_of_strongest": 3, "kinetic_energy_and_motion": "O 93%"}, {"frequency_cm-1": 285, "symmetry": "E", "area_percent_of_strongest": 53, "kinetic_energy_and_motion": "O 92%; stretches La–O and Sr–O"}, {"frequency_cm-1": 305, "symmetry": "E", "area_percent_of_strongest": 66, "kinetic_energy_and_motion": "O 95%; stretches Sr–O and La–O"}, {"frequency_cm-1": 321, "symmetry": "A", "area_percent_of_strongest": 12, "kinetic_energy_and_motion": "O 97%; stretches Sr–O"}, {"frequency_cm-1": 327, "symmetry": "E", "area_percent_of_strongest": 100, "kinetic_energy_and_motion": "O 98%; stretches Sr–O"}, {"frequency_cm-1": 344, "symmetry": "E", "area_percent_of_strongest": 69, "kinetic_energy_and_motion": "O 97%; stretches La–O"}, {"frequency_cm-1": 357, "symmetry": "A", "area_percent_of_strongest": 18, "kinetic_energy_and_motion": "O 98%; stretches Sr–O"}, {"frequency_cm-1": 369, "symmetry": "A", "area_percent_of_strongest": 3, "kinetic_energy_and_motion": "O 93%; stretches Sr–O"}, {"frequency_cm-1": 376, "symmetry": "E", "area_percent_of_strongest": 10, "kinetic_energy_and_motion": "O 98%; stretches La–O"}, {"frequency_cm-1": 387, "symmetry": "E", "area_percent_of_strongest": 96, "kinetic_energy_and_motion": "O 99%; stretches La–O"}, {"frequency_cm-1": 456, "symmetry": "A", "area_percent_of_strongest": 9, "kinetic_energy_and_motion": "O 98%; stretches La–O"}, {"frequency_cm-1": 549, "symmetry": "A", "area_percent_of_strongest": 22, "kinetic_energy_and_motion": "O 97%; stretches La–O"}, {"frequency_cm-1": 598, "symmetry": "A", "area_percent_of_strongest": 1, "kinetic_energy_and_motion": "O 98%; stretches La–O"}], "optical_modes_by_where_symmetry_allows_them": {"Raman and infrared": "15A + 15E"}, "mean_electronic_permittivity": 3.79}, "ground_state": {"method": "r²SCAN", "program": "dft", "energy_above_hull_meV_per_atom": 113, "magnetic_order": "none"}, "notes_on_the_results": {"notes": ["Its lines under 50 cm⁻¹ aren't counted among the strongest, in the shares or in the efficiencies. They lie close to the laser's own line, and their areas go nearly as the inverse square of an unsure frequency. As calculated, and in percent of the strongest line above 50 cm⁻¹, the area is 175 at 40 cm⁻¹.", "The line at 387 cm⁻¹ is 96% as strong as the strongest, so a small error could make them change places.", "For the three strongest lines above 50 cm⁻¹, the sites with at least 15% of the kinetic energy are: O3 (65%) and O1 (21%) in the E line at 327 cm⁻¹; O3 (60%) and O1 (38%) in the E line at 387 cm⁻¹; O2 (76%) in the E line at 344 cm⁻¹. An element's sites are numbered in the structure's order.", "The remaining notes are on the crystal's structure and ground state.", "Another structure of this formula, one from the Materials Project in space group Cc, lies 74 meV per atom below the crystal."]}, "run_times": {"this_property": ["r²SCAN DFPT Γ-point phonons, permittivity and Born charges with their ground state (16 atoms, 32 k-points, further k-points of its own for the field's response): 62 s on 16 vCPUs (Intel Xeon).", "r²SCAN DFPT Raman tensors and χ⁽²⁾ with their ground state (16 atoms, 3×3×3 k-mesh, further k-points of its own for the field's response): 1.7 min on 16 vCPUs (Intel Xeon).", "Together these used 43 vCPU-minutes."]}}